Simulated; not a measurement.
{"formula": "Li2SrGeS4", "space_group": "I-42m", "property": "point defect", "of": {"defect": "Al on Ge's site"}, "method": {"name": "HSE06 supercell at one k-point, with the atoms held where r²SCAN left them after a search in PBEsol, and corrected for its size", "program": "VASP 6.6.1, with our DFT code for the band gap and the permittivities, and pydefect 0.10.1 for the correction", "known_error": "Only two deep acceptors' levels were checked, which were 0.06 and 0.13 eV deeper than measured; it binds localised holes less deeply than our study in r²SCAN, by up to 2 eV in the widest gaps."}, "notes": ["Charges from +1 to −1 were calculated, in a supercell of 48 atoms whose images lie 10.2 Å apart. There, at one mean-value k-point, away from Γ, VASP relaxed nine defect structures with PBEsol, and then, with r²SCAN, the best at each charge that the defect held. A relaxation stops, often at its first step in the second functional, once it is predicted to gain under 4 meV more in the first or 8 meV in the second, and that gain is counted. One that runs out of steps may have up to 50 meV left. The size correction (after Kumagai and Oba) uses a static permittivity of 8.7 to 9.9 by axis.", "This Al has no valence electron left to give once the defect's charge is −1, so at +1 the further holes are on the host's atoms. Only the nearest neighbours are listed, so longer bonds may be left out.", "The remaining notes are on the crystal's structure and ground state.", "The gap in r²SCAN is typically 20 to 30% too narrow, by our tests."], "caution": "Some of these results are doubtful; see the notes after them.", "structure": {"cell": {"a": 6.56, "c": 7.822}, "sites": [["Li", "4d", 0, 0.5, 0.25], ["Sr", "2a", 0, 0, 0], ["Ge", "2b", 0, 0, 0.5], ["S", "8i", 0.1959, 0.1959, 0.3379]], "relaxed_in": "r²SCAN", "starting_structure": "a measured one from the Crystallography Open Database"}, "values": {"host_band_gap_eV": 3.25, "stable_charges": null, "transition_levels": [{"charges": "+1/-1", "above_valence_band_eV": null, "below_conduction_band_eV": null}]}, "ground_state": {"method": "r²SCAN", "program": "our DFT code", "energy_above_hull_meV_per_atom": 0, "magnetic_order": "none"}, "notes_on_the_results": {"notes": ["VASP then ran HSE06 on three of the defect's structures and on the perfect cell, with the atoms held. Those are the states that were stable in r²SCAN or might become so, and the hybrid hasn't tested any other charge. The valence-band top is the perfect cell's highest level, moved by r²SCAN's step from its k-point to the true top, and the gap of 3.2 eV is HSE06's by our DFT code.", "As the Fermi level rises through the gap, the defect's charge seems to go from +1 to −1. (+1/−1) isn't settled: at a charge of 0, the study in r²SCAN, with self-interaction taken out, traps its hole, and the hybrid binds it less than that study does, and by under 0.6 eV if at all, on a structure from that study. Whatever that state's energy, the charges +1 and −1 cross 0.66 eV above the valence-band top and 2.58 eV below the conduction-band bottom, so the acceptor level is at least that deep. The charge of +1 may not be stable at all, since the state at a charge of 0 may lie lower.", "Counting from the valence-band top, the study from r²SCAN's energies, in the same gap, has (+1/0) unsettled at 0.42 eV; (0/−1) at 0.68 eV. That study's energy at a charge of 0 isn't plain r²SCAN's, whose self-interaction tends to spread a carrier. The trapped hole's energy is taken from its orbital, as calculated in the same structure without that carrier.", "At a charge of −1, it has 4 S at 2.24 Å, where Ge had 4 S at 2.22 Å. At a charge of +1, it has 4 S at 2.15 to 2.29 Å, where Ge had 4 S at 2.22 Å, and lies 0.4 Å off the site, and 2 S atoms have moved 0.8 Å off their sites, and two S have formed a bond of 2.14 Å.", "With self-interaction taken out, the study in r²SCAN traps a hole 0.68 eV from the valence-band top, at a charge of 0. Methods can differ by half an eV or more on such a carrier, even on one structure.", "These further numbers aren't settled. A state at a charge of 0 isn't counted, since a carrier is bound less than in r²SCAN with its self-interaction taken out. If it is counted, then by HSE06's own states, at +1, 0 and −1, the metastable (0/−1) lies 0.31 eV above the valence-band top.", "HSE06 often makes so wide a gap too narrow, by a few tenths of an eV or, in the widest, by over 2 eV, so levels may lie further from one edge or both than is given, and one just inside the true gap may be missed."]}, "run_times": {"this_property": ["Our DFT code, r²SCAN single point (8 atoms, 75 k-points): 6 s on 4 vCPUs (Intel Xeon).", "Our DFT code, HSE06 single point with band energies (8 atoms, 75 k-points, bands at 3 k-points): 24 s on 16 vCPUs (AMD EPYC).", "Our DFT code, r²SCAN single point with band energies (8 atoms, 5×5×5 k-mesh, bands at 4 k-points): 5 s on 4 vCPUs (Intel Xeon).", "Our DFT code, r²SCAN DFPT Γ-point phonons, permittivity and Born charges with their ground state (8 atoms, 5×5×5 k-mesh, further k-points of its own for the field's response): 18 s on 16 vCPUs (AMD EPYC).", "pydefect, finite-size charge corrections, 16 runs: 2 s each on 4 vCPUs (AMD EPYC), summing to 32 s.", "Its runs, timed or not, include those on the perfect crystal, and the semilocal search for the defect's structures."]}}